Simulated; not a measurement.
{"series": "A film of polar (Pca2₁) HfO₂ (001), 10 cation planes thick, at the polar bulk's lattice, between two like electrodes", "what_changes": "both electrodes", "about": "These values are gathered from the members' own records, and the series may have further members that aren't given here. A pair of members is compared in the methods that have both. The methods disagree on it if two put it in opposite orders, each by more than any stated margin, and it's otherwise too close to tell if one is within that margin. Signs are counted likewise. A percentage is null where the mean size is within the margin. Agreement between methods doesn't show that they're right.", "quantities": [{"quantity": "the electron barrier at the top electrode, with the polarisation pointing towards it, with HSE06's band edges, in eV", "methods_and_checks": ["Each is a shorted, periodic stack at 0 K, relaxed in r²SCAN+rVV10 in VASP from one domain, with interfaces that the learned potential PET-MAD proposed. The other methods are single points on that structure. The electrodes are strained onto the film, by amounts and in cells that can differ between members. An alloy is one ordered arrangement. A stack with an electrode of pure Fe, Co or Ni has collinear spin, and any other has no spin, even if it's magnetic. A barrier is the distance from the Fermi level to the film's band edge, extrapolated to its outermost cations along the straight line of the electrostatic potential at its middle's atoms, whose slope is the field. In a polar (001) fluorite that line is fitted with a tail from each face, which falls to 31% a plane, so its field is the one that the middle would have without the faces' distortions. The values with HSE06's edges are r²SCAN+rVV10's, moved by HSE06's shift of the edge in the film's bulk, so for one bulk their changes are r²SCAN+rVV10's own. These ideal interfaces miss our marks against measured ones, which are rough, oxidised and full of defects. Our 52 barriers with HSE06's edges are a mean of 0.6 eV (28%) off, counting three that we couldn't calculate as wholly wrong, and their changes between electrodes 0.47 eV (94%), with 71% of signs right. In GaN the Fermi level always came out too near the valence band, by up to 1.2 eV. In our own tests, HSE06 in the whole stack differed from its edges alone by a mean of 0.15 eV, and by up to 0.7 (25%). An electrode twice as thick moved two stacks' barriers by up to 0.07 eV (3%), and Quantum ESPRESSO matched VASP's PBEsol barriers to a mean of 0.01 eV (under 1%). Faces of nearly the same energy can have very different barriers, and the search can miss a lower one. Between HfO₂, Hf₀.₅Zr₀.₅O₂ and ZrO₂ on one electrode, beyond the usual shift between those films, 30% of the barriers differed by over 0.25 eV (14% of their mean), and the worst by 2.5 eV, which can reverse the change on switching. So such a difference may come from the face that was found, and not from the film or electrode."], "members": [{"member": "Mo(110)", "note": "Its cell has 79 Å², with an electrode strained by up to 2%.", "HSE06's edges on r²SCAN+rVV10's line-up": 2.79}, {"member": "Ti-ended TiN(111)", "note": "Its cell has 79 Å², with an electrode strained by up to 1%.", "HSE06's edges on r²SCAN+rVV10's line-up": 1.68}, {"member": "W(110)", "note": "Its cell has 79 Å², with an electrode strained by up to 2%.", "HSE06's edges on r²SCAN+rVV10's line-up": 2.78}]}, {"quantity": "the electron barrier at the top electrode, with the polarisation pointing towards it, in eV", "methods_and_checks": ["Each is a shorted, periodic stack at 0 K, relaxed in r²SCAN+rVV10 in VASP from one domain, with interfaces that the learned potential PET-MAD proposed. The other methods are single points on that structure. The electrodes are strained onto the film, by amounts and in cells that can differ between members. An alloy is one ordered arrangement. A stack with an electrode of pure Fe, Co or Ni has collinear spin, and any other has no spin, even if it's magnetic. A barrier is the distance from the Fermi level to the film's band edge, extrapolated to its outermost cations along the straight line of the electrostatic potential at its middle's atoms, whose slope is the field. In a polar (001) fluorite that line is fitted with a tail from each face, which falls to 31% a plane, so its field is the one that the middle would have without the faces' distortions. These ideal interfaces miss our marks against measured ones, which are rough, oxidised and full of defects. Our 52 barriers with HSE06's edges are a mean of 0.6 eV (28%) off, counting three that we couldn't calculate as wholly wrong, and their changes between electrodes 0.47 eV (94%), with 71% of signs right. In GaN the Fermi level always came out too near the valence band, by up to 1.2 eV. In our own tests, HSE06 in the whole stack differed from its edges alone by a mean of 0.15 eV, and by up to 0.7 (25%). An electrode twice as thick moved two stacks' barriers by up to 0.07 eV (3%), and Quantum ESPRESSO matched VASP's PBEsol barriers to a mean of 0.01 eV (under 1%). Faces of nearly the same energy can have very different barriers, and the search can miss a lower one. Between HfO₂, Hf₀.₅Zr₀.₅O₂ and ZrO₂ on one electrode, beyond the usual shift between those films, 30% of the barriers differed by over 0.25 eV (14% of their mean), and the worst by 2.5 eV, which can reverse the change on switching. So such a difference may come from the face that was found, and not from the film or electrode."], "members": [{"member": "Mo(110)", "note": "Its cell has 79 Å², with an electrode strained by up to 2%.", "r²SCAN+rVV10": 2.37, "PBEsol": 2.07, "LDA": 1.99, "RPBE": 2.2, "TASK": 2.86}, {"member": "Ti-ended TiN(111)", "note": "Its cell has 79 Å², with an electrode strained by up to 1%.", "r²SCAN+rVV10": 1.26, "PBEsol": 1.08, "LDA": 1.02, "RPBE": 1.18, "TASK": 1.62}, {"member": "W(110)", "note": "Its cell has 79 Å², with an electrode strained by up to 2%.", "r²SCAN+rVV10": 2.36, "PBEsol": 2.04, "LDA": 1.96, "RPBE": 2.18, "TASK": 2.87}], "agreement": {"margin": 0.05, "all methods": {"on_each_member's_sign": {"agree": 3, "disagree": 0}, "on_each_pair's_order": {"agree": 2, "disagree": 0, "too_close_to_tell": 1}}, "PBEsol against r²SCAN+rVV10": {"on_each_member's_sign": {"agree": 3, "disagree": 0}, "on_each_pair's_order": {"agree": 2, "disagree": 0, "too_close_to_tell": 1}, "mean_difference": -0.267, "mean_absolute_difference_as_percent_of_the_mean_size": 13.4, "mean_absolute_difference_in_changes_between_members_as_percent_of_their_mean_size": 12.6}, "LDA against r²SCAN+rVV10": {"on_each_member's_sign": {"agree": 3, "disagree": 0}, "on_each_pair's_order": {"agree": 2, "disagree": 0, "too_close_to_tell": 1}, "mean_difference": -0.34, "mean_absolute_difference_as_percent_of_the_mean_size": 17.0, "mean_absolute_difference_in_changes_between_members_as_percent_of_their_mean_size": 14.4}, "RPBE against r²SCAN+rVV10": {"on_each_member's_sign": {"agree": 3, "disagree": 0}, "on_each_pair's_order": {"agree": 2, "disagree": 0, "too_close_to_tell": 1}, "mean_difference": -0.143, "mean_absolute_difference_as_percent_of_the_mean_size": 7.2, "mean_absolute_difference_in_changes_between_members_as_percent_of_their_mean_size": 9.0}, "TASK against r²SCAN+rVV10": {"on_each_member's_sign": {"agree": 3, "disagree": 0}, "on_each_pair's_order": {"agree": 2, "disagree": 0, "too_close_to_tell": 1}, "mean_difference": 0.453, "mean_absolute_difference_as_percent_of_the_mean_size": 22.7, "mean_absolute_difference_in_changes_between_members_as_percent_of_their_mean_size": 13.5}}}, {"quantity": "the electron barrier at the top electrode, with the polarisation pointing away from it, with HSE06's band edges, in eV", "methods_and_checks": ["Each is a shorted, periodic stack at 0 K, relaxed in r²SCAN+rVV10 in VASP from one domain, with interfaces that the learned potential PET-MAD proposed. The other methods are single points on that structure. The electrodes are strained onto the film, by amounts and in cells that can differ between members. An alloy is one ordered arrangement. A stack with an electrode of pure Fe, Co or Ni has collinear spin, and any other has no spin, even if it's magnetic. A barrier is the distance from the Fermi level to the film's band edge, extrapolated to its outermost cations along the straight line of the electrostatic potential at its middle's atoms, whose slope is the field. In a polar (001) fluorite that line is fitted with a tail from each face, which falls to 31% a plane, so its field is the one that the middle would have without the faces' distortions. The values with HSE06's edges are r²SCAN+rVV10's, moved by HSE06's shift of the edge in the film's bulk, so for one bulk their changes are r²SCAN+rVV10's own. These ideal interfaces miss our marks against measured ones, which are rough, oxidised and full of defects. Our 52 barriers with HSE06's edges are a mean of 0.6 eV (28%) off, counting three that we couldn't calculate as wholly wrong, and their changes between electrodes 0.47 eV (94%), with 71% of signs right. In GaN the Fermi level always came out too near the valence band, by up to 1.2 eV. In our own tests, HSE06 in the whole stack differed from its edges alone by a mean of 0.15 eV, and by up to 0.7 (25%). An electrode twice as thick moved two stacks' barriers by up to 0.07 eV (3%), and Quantum ESPRESSO matched VASP's PBEsol barriers to a mean of 0.01 eV (under 1%). Faces of nearly the same energy can have very different barriers, and the search can miss a lower one. Between HfO₂, Hf₀.₅Zr₀.₅O₂ and ZrO₂ on one electrode, beyond the usual shift between those films, 30% of the barriers differed by over 0.25 eV (14% of their mean), and the worst by 2.5 eV, which can reverse the change on switching. So such a difference may come from the face that was found, and not from the film or electrode."], "members": [{"member": "Mo(110)", "note": "Its cell has 79 Å², with an electrode strained by up to 2%.", "HSE06's edges on r²SCAN+rVV10's line-up": 2.35}, {"member": "Ti-ended TiN(111)", "note": "Its cell has 79 Å², with an electrode strained by up to 1%.", "HSE06's edges on r²SCAN+rVV10's line-up": 1.61}, {"member": "W(110)", "note": "Its cell has 79 Å², with an electrode strained by up to 2%.", "HSE06's edges on r²SCAN+rVV10's line-up": 2.3}]}, {"quantity": "the electron barrier at the top electrode, with the polarisation pointing away from it, in eV", "methods_and_checks": ["Each is a shorted, periodic stack at 0 K, relaxed in r²SCAN+rVV10 in VASP from one domain, with interfaces that the learned potential PET-MAD proposed. The other methods are single points on that structure. The electrodes are strained onto the film, by amounts and in cells that can differ between members. An alloy is one ordered arrangement. A stack with an electrode of pure Fe, Co or Ni has collinear spin, and any other has no spin, even if it's magnetic. A barrier is the distance from the Fermi level to the film's band edge, extrapolated to its outermost cations along the straight line of the electrostatic potential at its middle's atoms, whose slope is the field. In a polar (001) fluorite that line is fitted with a tail from each face, which falls to 31% a plane, so its field is the one that the middle would have without the faces' distortions. These ideal interfaces miss our marks against measured ones, which are rough, oxidised and full of defects. Our 52 barriers with HSE06's edges are a mean of 0.6 eV (28%) off, counting three that we couldn't calculate as wholly wrong, and their changes between electrodes 0.47 eV (94%), with 71% of signs right. In GaN the Fermi level always came out too near the valence band, by up to 1.2 eV. In our own tests, HSE06 in the whole stack differed from its edges alone by a mean of 0.15 eV, and by up to 0.7 (25%). An electrode twice as thick moved two stacks' barriers by up to 0.07 eV (3%), and Quantum ESPRESSO matched VASP's PBEsol barriers to a mean of 0.01 eV (under 1%). Faces of nearly the same energy can have very different barriers, and the search can miss a lower one. Between HfO₂, Hf₀.₅Zr₀.₅O₂ and ZrO₂ on one electrode, beyond the usual shift between those films, 30% of the barriers differed by over 0.25 eV (14% of their mean), and the worst by 2.5 eV, which can reverse the change on switching. So such a difference may come from the face that was found, and not from the film or electrode."], "members": [{"member": "Mo(110)", "note": "Its cell has 79 Å², with an electrode strained by up to 2%.", "r²SCAN+rVV10": 1.92, "PBEsol": 1.65, "LDA": 1.57, "RPBE": 1.78, "TASK": 2.39}, {"member": "Ti-ended TiN(111)", "note": "Its cell has 79 Å², with an electrode strained by up to 1%.", "r²SCAN+rVV10": 1.18, "PBEsol": 0.99, "LDA": 0.93, "RPBE": 1.09, "TASK": 1.55}, {"member": "W(110)", "note": "Its cell has 79 Å², with an electrode strained by up to 2%.", "r²SCAN+rVV10": 1.87, "PBEsol": 1.59, "LDA": 1.52, "RPBE": 1.73, "TASK": 2.34}], "agreement": {"margin": 0.05, "all methods": {"on_each_member's_sign": {"agree": 3, "disagree": 0}, "on_each_pair's_order": {"agree": 2, "disagree": 0, "too_close_to_tell": 1}}, "PBEsol against r²SCAN+rVV10": {"on_each_member's_sign": {"agree": 3, "disagree": 0}, "on_each_pair's_order": {"agree": 2, "disagree": 0, "too_close_to_tell": 1}, "mean_difference": -0.247, "mean_absolute_difference_as_percent_of_the_mean_size": 14.9, "mean_absolute_difference_in_changes_between_members_as_percent_of_their_mean_size": 12.2}, "LDA against r²SCAN+rVV10": {"on_each_member's_sign": {"agree": 3, "disagree": 0}, "on_each_pair's_order": {"agree": 2, "disagree": 0, "too_close_to_tell": 1}, "mean_difference": -0.317, "mean_absolute_difference_as_percent_of_the_mean_size": 19.1, "mean_absolute_difference_in_changes_between_members_as_percent_of_their_mean_size": 13.5}, "RPBE against r²SCAN+rVV10": {"on_each_member's_sign": {"agree": 3, "disagree": 0}, "on_each_pair's_order": {"agree": 2, "disagree": 0, "too_close_to_tell": 1}, "mean_difference": -0.123, "mean_absolute_difference_as_percent_of_the_mean_size": 7.4, "mean_absolute_difference_in_changes_between_members_as_percent_of_their_mean_size": 6.8}, "TASK against r²SCAN+rVV10": {"on_each_member's_sign": {"agree": 3, "disagree": 0}, "on_each_pair's_order": {"agree": 2, "disagree": 0, "too_close_to_tell": 1}, "mean_difference": 0.437, "mean_absolute_difference_as_percent_of_the_mean_size": 26.4, "mean_absolute_difference_in_changes_between_members_as_percent_of_their_mean_size": 13.5}}}, {"quantity": "the upward polarisation in the film's middle, as a share of the bulk's at the same strain, after relaxing from the upward state", "methods_and_checks": ["Each is a shorted, periodic stack at 0 K, relaxed in r²SCAN+rVV10 in VASP from one domain, with interfaces that the learned potential PET-MAD proposed. The other methods are single points on that structure. The electrodes are strained onto the film, by amounts and in cells that can differ between members. An alloy is one ordered arrangement. A stack with an electrode of pure Fe, Co or Ni has collinear spin, and any other has no spin, even if it's magnetic. The barriers' changes on switching also miss our mark. Eight are a mean of 0.7 eV (130%) from measured ones, which is worse than guessing no change. SrRuO₃'s screening length on BaTiO₃ is 2.1 and 3.4 times two measured ones. An electrode twice as thick moved two stacks' changes by 0.05 eV (14 and 10%). Faces of nearly the same energy can have very different barriers, and the search can miss a lower one. Between HfO₂, Hf₀.₅Zr₀.₅O₂ and ZrO₂ on one electrode, beyond the usual shift between those films, 30% of the barriers differed by over 0.25 eV (14% of their mean), and the worst by 2.5 eV, which can reverse the change on switching. So such a difference may come from the face that was found, and not from the film or electrode."], "members": [{"member": "Mo(110)", "note": "Its cell has 79 Å², with an electrode strained by up to 2%.", "r²SCAN+rVV10": 1.04}, {"member": "Ti-ended TiN(111)", "note": "Its cell has 79 Å², with an electrode strained by up to 1%.", "r²SCAN+rVV10": 1.01}, {"member": "W(110)", "note": "Its cell has 79 Å², with an electrode strained by up to 2%.", "r²SCAN+rVV10": 1.05}]}, {"quantity": "the top electrode's electron barrier with the polarisation pointing away from it, less that with it pointing towards it, in eV", "methods_and_checks": ["Each is a shorted, periodic stack at 0 K, relaxed in r²SCAN+rVV10 in VASP from one domain, with interfaces that the learned potential PET-MAD proposed. The other methods are single points on that structure. The electrodes are strained onto the film, by amounts and in cells that can differ between members. An alloy is one ordered arrangement. A stack with an electrode of pure Fe, Co or Ni has collinear spin, and any other has no spin, even if it's magnetic. A barrier is the distance from the Fermi level to the film's band edge, extrapolated to its outermost cations along the straight line of the electrostatic potential at its middle's atoms, whose slope is the field. In a polar (001) fluorite that line is fitted with a tail from each face, which falls to 31% a plane, so its field is the one that the middle would have without the faces' distortions. A cubic electrode on a perovskite starts from one registry in both polarities, and otherwise each polarity has its own lowest interfaces. A change in their bonding can outweigh the imperfect screening, and reverse the sign. The barriers' changes on switching also miss our mark. Eight are a mean of 0.7 eV (130%) from measured ones, which is worse than guessing no change. SrRuO₃'s screening length on BaTiO₃ is 2.1 and 3.4 times two measured ones. An electrode twice as thick moved two stacks' changes by 0.05 eV (14 and 10%). Faces of nearly the same energy can have very different barriers, and the search can miss a lower one. Between HfO₂, Hf₀.₅Zr₀.₅O₂ and ZrO₂ on one electrode, beyond the usual shift between those films, 30% of the barriers differed by over 0.25 eV (14% of their mean), and the worst by 2.5 eV, which can reverse the change on switching. So such a difference may come from the face that was found, and not from the film or electrode."], "members": [{"member": "Mo(110)", "note": "Its cell has 79 Å², with an electrode strained by up to 2%.", "r²SCAN+rVV10": -0.45, "PBEsol": -0.42, "LDA": -0.42, "RPBE": -0.42, "TASK": -0.48}, {"member": "Ti-ended TiN(111)", "note": "Its cell has 79 Å², with an electrode strained by up to 1%.", "r²SCAN+rVV10": -0.07, "PBEsol": -0.09, "LDA": -0.09, "RPBE": -0.09, "TASK": -0.07}, {"member": "W(110)", "note": "Its cell has 79 Å², with an electrode strained by up to 2%.", "r²SCAN+rVV10": -0.48, "PBEsol": -0.44, "LDA": -0.44, "RPBE": -0.45, "TASK": -0.52}], "agreement": {"margin": 0.05, "all methods": {"on_each_member's_sign": {"agree": 3, "disagree": 0}, "on_each_pair's_order": {"agree": 2, "disagree": 0, "too_close_to_tell": 1}}, "PBEsol against r²SCAN+rVV10": {"on_each_member's_sign": {"agree": 3, "disagree": 0}, "on_each_pair's_order": {"agree": 2, "disagree": 0, "too_close_to_tell": 1}, "mean_difference": 0.0167, "mean_absolute_difference_as_percent_of_the_mean_size": 9.0, "mean_absolute_difference_in_changes_between_members_as_percent_of_their_mean_size": 14.6}, "LDA against r²SCAN+rVV10": {"on_each_member's_sign": {"agree": 3, "disagree": 0}, "on_each_pair's_order": {"agree": 2, "disagree": 0, "too_close_to_tell": 1}, "mean_difference": 0.0167, "mean_absolute_difference_as_percent_of_the_mean_size": 9.0, "mean_absolute_difference_in_changes_between_members_as_percent_of_their_mean_size": 14.6}, "RPBE against r²SCAN+rVV10": {"on_each_member's_sign": {"agree": 3, "disagree": 0}, "on_each_pair's_order": {"agree": 2, "disagree": 0, "too_close_to_tell": 1}, "mean_difference": 0.0133, "mean_absolute_difference_as_percent_of_the_mean_size": 8.0, "mean_absolute_difference_in_changes_between_members_as_percent_of_their_mean_size": 12.2}, "TASK against r²SCAN+rVV10": {"on_each_member's_sign": {"agree": 3, "disagree": 0}, "on_each_pair's_order": {"agree": 2, "disagree": 0, "too_close_to_tell": 1}, "mean_difference": -0.0233, "mean_absolute_difference_as_percent_of_the_mean_size": 7.0, "mean_absolute_difference_in_changes_between_members_as_percent_of_their_mean_size": 9.8}}}, {"quantity": "the top electrode's effective screening length, in Å", "methods_and_checks": ["Each is a shorted, periodic stack at 0 K, relaxed in r²SCAN+rVV10 in VASP from one domain, with interfaces that the learned potential PET-MAD proposed. The other methods are single points on that structure. The electrodes are strained onto the film, by amounts and in cells that can differ between members. An alloy is one ordered arrangement. A stack with an electrode of pure Fe, Co or Ni has collinear spin, and any other has no spin, even if it's magnetic. A barrier is the distance from the Fermi level to the film's band edge, extrapolated to its outermost cations along the straight line of the electrostatic potential at its middle's atoms, whose slope is the field. In a polar (001) fluorite that line is fitted with a tail from each face, which falls to 31% a plane, so its field is the one that the middle would have without the faces' distortions. The effective screening length is ε₀ times the barrier's change on switching, over the displacement field's. A cubic electrode on a perovskite starts from one registry in both polarities, and otherwise each polarity has its own lowest interfaces. A change in their bonding can outweigh the imperfect screening, and reverse the sign. The barriers' changes on switching also miss our mark. Eight are a mean of 0.7 eV (130%) from measured ones, which is worse than guessing no change. SrRuO₃'s screening length on BaTiO₃ is 2.1 and 3.4 times two measured ones. An electrode twice as thick moved two stacks' changes by 0.05 eV (14 and 10%). Faces of nearly the same energy can have very different barriers, and the search can miss a lower one. Between HfO₂, Hf₀.₅Zr₀.₅O₂ and ZrO₂ on one electrode, beyond the usual shift between those films, 30% of the barriers differed by over 0.25 eV (14% of their mean), and the worst by 2.5 eV, which can reverse the change on switching. So such a difference may come from the face that was found, and not from the film or electrode."], "members": [{"member": "Mo(110)", "note": "Its cell has 79 Å², with an electrode strained by up to 2%.", "r²SCAN+rVV10": -0.034}, {"member": "Ti-ended TiN(111)", "note": "Its cell has 79 Å², with an electrode strained by up to 1%.", "r²SCAN+rVV10": -0.006}, {"member": "W(110)", "note": "Its cell has 79 Å², with an electrode strained by up to 2%.", "r²SCAN+rVV10": -0.037}]}, {"quantity": "the field along the polarisation, in MV/cm", "methods_and_checks": ["Each is a shorted, periodic stack at 0 K, relaxed in r²SCAN+rVV10 in VASP from one domain, with interfaces that the learned potential PET-MAD proposed. The other methods are single points on that structure. The electrodes are strained onto the film, by amounts and in cells that can differ between members. An alloy is one ordered arrangement. A stack with an electrode of pure Fe, Co or Ni has collinear spin, and any other has no spin, even if it's magnetic. A barrier is the distance from the Fermi level to the film's band edge, extrapolated to its outermost cations along the straight line of the electrostatic potential at its middle's atoms, whose slope is the field. In a polar (001) fluorite that line is fitted with a tail from each face, which falls to 31% a plane, so its field is the one that the middle would have without the faces' distortions. A cubic electrode on a perovskite starts from one registry in both polarities, and otherwise each polarity has its own lowest interfaces. A change in their bonding can outweigh the imperfect screening, and reverse the sign. The barriers' changes on switching also miss our mark. Eight are a mean of 0.7 eV (130%) from measured ones, which is worse than guessing no change. SrRuO₃'s screening length on BaTiO₃ is 2.1 and 3.4 times two measured ones. An electrode twice as thick moved two stacks' changes by 0.05 eV (14 and 10%). Faces of nearly the same energy can have very different barriers, and the search can miss a lower one. Between HfO₂, Hf₀.₅Zr₀.₅O₂ and ZrO₂ on one electrode, beyond the usual shift between those films, 30% of the barriers differed by over 0.25 eV (14% of their mean), and the worst by 2.5 eV, which can reverse the change on switching. So such a difference may come from the face that was found, and not from the film or electrode."], "members": [{"member": "Mo(110)", "note": "Its cell has 79 Å², with an electrode strained by up to 2%.", "r²SCAN+rVV10": 1.98, "PBEsol": 1.87, "LDA": 1.87, "RPBE": 1.88, "TASK": 2.12}, {"member": "Ti-ended TiN(111)", "note": "Its cell has 79 Å², with an electrode strained by up to 1%.", "r²SCAN+rVV10": 0.33, "PBEsol": 0.4, "LDA": 0.4, "RPBE": 0.38, "TASK": 0.29}, {"member": "W(110)", "note": "Its cell has 79 Å², with an electrode strained by up to 2%.", "r²SCAN+rVV10": 2.14, "PBEsol": 1.96, "LDA": 1.93, "RPBE": 2.01, "TASK": 2.31}], "agreement": {"margin": 0.3, "all methods": {"on_each_member's_sign": {"agree": 2, "disagree": 0, "too_close_to_tell": 1}, "on_each_pair's_order": {"agree": 2, "disagree": 0, "too_close_to_tell": 1}}, "PBEsol against r²SCAN+rVV10": {"on_each_member's_sign": {"agree": 3, "disagree": 0}, "on_each_pair's_order": {"agree": 2, "disagree": 0, "too_close_to_tell": 1}, "mean_difference": -0.0733, "mean_absolute_difference_as_percent_of_the_mean_size": 8.1, "mean_absolute_difference_in_changes_between_members_as_percent_of_their_mean_size": 13.8}, "LDA against r²SCAN+rVV10": {"on_each_member's_sign": {"agree": 3, "disagree": 0}, "on_each_pair's_order": {"agree": 2, "disagree": 0, "too_close_to_tell": 1}, "mean_difference": -0.0833, "mean_absolute_difference_as_percent_of_the_mean_size": 8.8, "mean_absolute_difference_in_changes_between_members_as_percent_of_their_mean_size": 15.5}, "RPBE against r²SCAN+rVV10": {"on_each_member's_sign": {"agree": 3, "disagree": 0}, "on_each_pair's_order": {"agree": 2, "disagree": 0, "too_close_to_tell": 1}, "mean_difference": -0.06, "mean_absolute_difference_as_percent_of_the_mean_size": 6.3, "mean_absolute_difference_in_changes_between_members_as_percent_of_their_mean_size": 9.9}, "TASK against r²SCAN+rVV10": {"on_each_member's_sign": {"agree": 2, "disagree": 0, "too_close_to_tell": 1}, "on_each_pair's_order": {"agree": 2, "disagree": 0, "too_close_to_tell": 1}, "mean_difference": 0.09, "mean_absolute_difference_as_percent_of_the_mean_size": 7.9, "mean_absolute_difference_in_changes_between_members_as_percent_of_their_mean_size": 11.6}}}]}